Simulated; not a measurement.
{"material": "amorphous SiO₂/largely crystalline HfO₂ with an oxide layer of 50% Al and 50% Tc", "family": "dipole layers between amorphous silica and largely crystalline hafnia", "design": {"dopant": "Tc", "codopant": "Al", "share": 50}, "added_cations_1e14_per_cm2": {"Al": 3.63, "Tc": 3.63}, "method": "Learned potentials made this structure. NEP89 quenched the two films, and PET-MAD relaxed them, and then, with every mass set to 25 u, melted the middle of the stack at 5000 K, held it at 3200 K for 4.5 ps, cooled it to 1400 K in 9 ps and then to 100 K, and relaxed it. r²SCAN at 500 eV (PAW, Γ point, dipole correction) then relaxed it for up to 12 steps, towards 0.12 eV/Å. Atoms tagged 0 stayed where the potentials put them, and those tagged 2 moved as one body. The undoped stacks' and crystalline oxides' values were calculated beforehand in the DFT code, with the same PAW files. A threshold shift is the vacuum step of a blank, which is the same stack with a layer of HfO₂, less this stack's. In trials with Tc alone, no chain of bonds joined the silica to the hafnia in 8 of 11 cells. The shift of such a cell is that of two separate faces with the oxide between them, and not of a bonded gate stack.", "check_against_measurements": "This method missed its check: for six elements, differences between mean shifts were 0.32 V off, where 0.25 was allowed and predicting no change gives 0.44. That supports a large change's direction, and not its size. The other quantities are unchecked. Measured with Al alone, in other stacks: +40 mV for each 10¹⁴/cm² (Suarez-Segovia et al., IEEE Electron Device Letters), and +0.12 V for 0.56 nm of its oxide (Zheng et al., IEEE Transactions on Electron Devices, 2022). No measured shift was compared for Tc.", "limits": "There is no silicon channel, gate metal or fixed charge, and the layer was put at the interface by hand. The potentials have no explicit long-range electrostatics. PET-MAD's energies favour large dipoles more than r²SCAN's do, so it probably exaggerates differences between layers. The slab's free faces can set its gap. The melt's height is fixed by an assumed volume for each oxide, which the added thickness mostly repeats.", "note": "This is one small glass. Its step scatters from glass to glass by 0.6 to 1.2 V, depending on the layer, so only the mean of many is a prediction. A state's shares are as the DFT code divides it among the atoms, and another division would give other shares.", "zero_of_the_shifts": "The blank only adds HfO₂ to HfO₂, which should shift nothing, yet its vacuum step lies 0.26 ± 0.05 V from that of the stack with no layer, for an unknown cause. So the zero of these shifts is unsure by about that much, and those from the blank were mostly more negative than the measured ones.", "r2SCAN": {"vacuum_step_hafnia_less_silica_eV": -2.693, "slab_gap_eV": 1.374, "highest_filled_state_shares": {"O": 0.95, "Si": 0.03, "Hf": 0.0, "Al": 0.02, "Tc": 0.0}, "lowest_empty_state_shares": {"O": 0.49, "Si": 0.0, "Hf": 0.02, "Al": 0.0, "Tc": 0.49}, "threshold_shift_V": 1.012, "largest_force_left_eV_per_angstrom": 0.081, "dopants": {"Al": {"effective_coordination_number": 3.78, "oxygen_bond_angstrom": 1.769, "share_of_its_oxygens_on_Si": 0.15, "share_of_its_oxygens_on_Hf": 0.62}, "Tc": {"effective_coordination_number": 3.88, "oxygen_bond_angstrom": 1.714, "share_of_its_oxygens_on_Si": 0.0, "share_of_its_oxygens_on_Hf": 0.5}}, "Si_O_Si_bridges": 47, "oxygens_on_one_Si": 2, "O_O_bonds": 0}, "structure_from_the_learned_potentials": {"cell_angstrom": [10.5, 10.5, 31.0], "elements": "O O Si O O Si O Si Si O O O Si O O O O O O O O O O Si O O O O O Si Si O Si Si O O O O Si O O O O Si Si O Si Si Si O O Si Si O Si O O O Si O O O Si O Si O O Si O O O Si O O Hf O O O Hf O Hf O O O O O O Hf O O Hf O O O O O Hf O Hf O Hf O Hf O Hf Hf O Hf Hf Hf O Hf O O Hf O O Hf O Hf O Hf O O O O O O O O Hf Hf O Hf O O O O Hf O Hf O O O Al O O O O O O Al Al O O O O O O Tc Al O Tc O O Tc O O Tc O O O", "tags": "1011100100000111101111000110011001011110001000101000001011010010000110101212212112111221121111211222112222122221212121221122122111121112222112121111111111111111111111111111", "positions_angstrom": [[6.729, 7.688, 11.609], [4.267, 9.809, 9.0], [1.9, 1.159, 11.908], [10.43, 2.945, 13.695], [0.288, 1.332, 11.674], [1.011, 0.326, 6.952], [6.202, 9.382, 7.079], [7.572, 0.225, 12.098], [4.406, 6.244, 7.421], [1.91, 1.123, 5.851], [3.037, 5.492, 7.812], [6.726, 3.792, 5.392], [10.164, 8.204, 6.84], [1.163, 6.469, 10.106], [8.627, 0.957, 13.106], [2.267, 10.301, 12.751], [8.7, 3.146, 11.725], [7.624, 4.59, 7.81], [2.367, 8.933, 10.571], [6.401, 10.006, 12.898], [2.326, 2.515, 12.724], [2.636, 0.996, 10.455], [8.337, 10.475, 8.07], [10.288, 6.881, 9.381], [7.386, 8.302, 9.118], [2.076, 4.041, 9.591], [8.383, 9.642, 11.187], [5.408, 3.419, 7.673], [9.9, 5.67, 8.375], [2.735, 8.834, 12.172], [5.884, 8.461, 12.788], [10.489, 1.35, 7.658], [3.357, 1.663, 6.378], [1.804, 5.14, 10.753], [8.288, 2.269, 6.738], [0.728, 4.391, 11.709], [3.042, 5.556, 11.751], [1.841, 4.934, 13.962], [7.921, 8.177, 10.636], [9.252, 4.658, 5.888], [2.946, 2.609, 7.659], [0.332, 9.541, 6.226], [4.326, 8.587, 12.336], [2.288, 4.052, 7.987], [7.985, 3.82, 6.419], [8.599, 2.178, 9.374], [7.663, 2.661, 10.584], [4.647, 9.438, 7.458], [2.767, 10.139, 9.552], [0.233, 6.815, 6.205], [1.908, 10.267, 8.177], [6.268, 4.406, 8.663], [8.918, 1.454, 7.976], [4.84, 5.424, 6.055], [1.251, 3.711, 13.088], [10.433, 8.205, 8.454], [2.005, 7.595, 12.939], [6.599, 3.797, 10.114], [7.622, 9.087, 7.733], [9.176, 7.15, 10.536], [4.16, 0.255, 6.605], [5.475, 5.844, 8.63], [9.638, 2.095, 12.552], [4.175, 7.852, 7.211], [10.364, 5.351, 6.843], [8.543, 8.26, 6.68], [1.026, 4.237, 6.986], [2.753, 6.156, 13.292], [6.168, 7.797, 14.195], [4.233, 2.712, 5.461], [6.881, 1.368, 11.158], [5.255, 3.833, 6.077], [5.554, 6.631, 19.702], [6.556, 0.694, 25.548], [6.538, 2.372, 21.459], [6.559, 4.194, 25.558], [1.305, 0.692, 25.549], [1.612, 10.17, 17.196], [2.6, 9.435, 25.18], [9.424, 4.006, 18.154], [6.152, 2.809, 17.765], [9.326, 2.442, 23.789], [5.283, 0.774, 21.903], [0.194, 4.179, 21.963], [2.763, 2.227, 19.614], [8.998, 7.694, 25.601], [6.604, 5.941, 23.596], [1.268, 1.29, 18.248], [5.775, 4.217, 21.874], [6.601, 9.444, 23.591], [6.515, 6.098, 21.458], [7.729, 0.591, 21.677], [2.708, 0.736, 21.795], [5.393, 7.714, 22.044], [6.605, 2.451, 23.594], [0.323, 2.43, 20.082], [1.664, 5.981, 21.495], [1.353, 5.938, 23.596], [2.603, 2.438, 25.182], [6.557, 7.695, 25.55], [6.588, 9.391, 21.465], [8.308, 5.517, 20.763], [7.852, 9.441, 25.175], [4.073, 9.437, 23.789], [10.439, 0.692, 24.075], [7.853, 2.44, 25.179], [5.026, 9.385, 20.091], [7.853, 5.941, 25.182], [2.602, 5.936, 25.184], [10.438, 7.691, 24.076], [3.746, 7.688, 25.607], [4.01, 0.713, 20.177], [3.751, 4.187, 25.608], [8.271, 2.737, 20.503], [5.187, 7.689, 24.079], [0.252, 7.679, 21.965], [4.075, 5.939, 23.796], [9.3, 0.95, 20.448], [1.305, 7.688, 25.552], [10.442, 4.192, 24.079], [8.117, 7.096, 18.519], [1.469, 9.351, 21.425], [8.998, 0.689, 25.6], [9.324, 9.442, 23.783], [3.016, 5.166, 19.154], [3.746, 0.683, 25.602], [1.355, 2.448, 23.595], [2.752, 4.324, 21.638], [7.866, 7.841, 21.461], [0.079, 0.394, 21.85], [9.295, 7.416, 20.053], [5.192, 4.191, 24.083], [2.211, 10.214, 19.657], [1.836, 2.596, 21.486], [2.804, 7.658, 21.117], [4.078, 2.441, 23.795], [1.351, 9.439, 23.593], [9.001, 4.189, 25.602], [5.187, 0.689, 24.077], [8.162, 9.605, 19.68], [9.681, 4.213, 20.207], [1.308, 4.191, 25.557], [3.14, 7.905, 18.438], [9.326, 5.941, 23.792], [4.168, 7.796, 19.827], [6.701, 4.492, 18.39], [2.536, 5.693, 16.59], [4.367, 3.557, 17.134], [1.565, 3.324, 17.499], [7.565, 1.186, 17.827], [7.658, 3.236, 16.154], [4.999, 7.32, 15.366], [6.546, 6.273, 18.184], [3.021, 1.152, 15.401], [0.322, 5.892, 19.936], [5.638, 1.137, 15.884], [5.608, 6.622, 16.8], [8.991, 9.473, 16.691], [0.402, 8.601, 19.576], [2.902, 4.453, 17.628], [1.785, 8.937, 18.432], [10.245, 2.012, 16.388], [4.188, 0.272, 16.218], [4.085, 0.568, 17.945], [5.623, 2.066, 19.63], [9.357, 3.476, 16.493], [4.242, 9.106, 15.674], [6.436, 9.306, 17.448], [7.924, 9.96, 17.869], [9.979, 0.566, 18.637], [3.898, 6.417, 14.352], [9.964, 4.738, 15.586]]}, "structure_after_r2SCAN": {"cell_angstrom": [10.5, 10.5, 31.0], "elements": "O O Si O O Si O Si Si O O O Si O O O O O O O O O O Si O O O O O Si Si O Si Si O O O O Si O O O O Si Si O Si Si Si O O Si Si O Si O O O Si O O O Si O Si O O Si O O O Si O O Hf O O O Hf O Hf O O O O O O Hf O O Hf O O O O O Hf O Hf O Hf O Hf O Hf Hf O Hf Hf Hf O Hf O O Hf O O Hf O Hf O Hf O O O O O O O O Hf Hf O Hf O O O O Hf O Hf O O O Al O O O O O O Al Al O O O O O O Tc Al O Tc O O Tc O O Tc O O O", "tags": "1011100100000111101111000110011001011110001000101000001011010010000110101212212112111221121111211222112222122221212121221122122111121112222112121111111111111111111111111111", "positions_angstrom": [[6.717, 7.648, 11.638], [4.267, 9.809, 9.0], [1.853, 1.088, 11.911], [10.388, 2.851, 13.698], [0.234, 1.232, 11.696], [1.011, 0.326, 6.952], [6.202, 9.382, 7.079], [7.507, 0.182, 12.097], [4.406, 6.244, 7.421], [1.91, 1.123, 5.851], [3.037, 5.492, 7.812], [6.726, 3.792, 5.392], [10.164, 8.204, 6.84], [1.142, 6.437, 10.124], [8.548, 0.9, 13.133], [2.23, 10.222, 12.738], [8.658, 3.074, 11.749], [7.624, 4.59, 7.81], [2.351, 8.885, 10.534], [6.331, 9.955, 12.891], [2.271, 2.449, 12.725], [2.603, 0.952, 10.469], [8.337, 10.475, 8.07], [10.288, 6.881, 9.381], [7.386, 8.302, 9.118], [2.062, 4.002, 9.582], [8.344, 9.609, 11.209], [5.408, 3.419, 7.673], [9.9, 5.67, 8.375], [2.688, 8.763, 12.134], [5.825, 8.405, 12.792], [10.489, 1.35, 7.658], [3.357, 1.663, 6.378], [1.742, 5.074, 10.737], [8.288, 2.269, 6.738], [0.657, 4.298, 11.663], [2.971, 5.46, 11.751], [1.692, 4.881, 13.928], [7.899, 8.149, 10.641], [9.252, 4.658, 5.888], [2.946, 2.609, 7.659], [0.332, 9.541, 6.226], [4.274, 8.502, 12.318], [2.288, 4.052, 7.987], [7.985, 3.82, 6.419], [8.599, 2.178, 9.374], [7.638, 2.625, 10.578], [4.647, 9.438, 7.458], [2.76, 10.116, 9.543], [0.233, 6.815, 6.205], [1.908, 10.267, 8.177], [6.268, 4.406, 8.663], [8.918, 1.454, 7.976], [4.84, 5.424, 6.055], [1.169, 3.633, 13.054], [10.433, 8.205, 8.454], [1.939, 7.533, 12.902], [6.589, 3.776, 10.111], [7.622, 9.087, 7.733], [9.167, 7.141, 10.536], [4.16, 0.255, 6.605], [5.475, 5.844, 8.63], [9.584, 2.008, 12.564], [4.175, 7.852, 7.211], [10.364, 5.351, 6.843], [8.543, 8.26, 6.68], [1.026, 4.237, 6.986], [2.634, 6.072, 13.257], [6.012, 7.775, 14.243], [4.233, 2.712, 5.461], [6.848, 1.323, 11.135], [5.255, 3.833, 6.077], [4.841, 6.402, 19.764], [5.784, 0.464, 25.627], [5.785, 2.15, 21.531], [5.787, 3.963, 25.637], [0.532, 0.462, 25.628], [0.83, 9.923, 17.289], [1.828, 9.204, 25.259], [8.855, 3.861, 18.166], [5.496, 2.615, 17.866], [8.554, 2.212, 23.868], [4.525, 0.553, 21.983], [-0.561, 3.944, 22.034], [2.029, 1.978, 19.7], [8.225, 7.464, 25.68], [5.832, 5.71, 23.676], [0.556, 1.023, 18.332], [5.022, 3.988, 21.959], [5.828, 9.214, 23.67], [5.775, 5.862, 21.54], [6.968, 0.376, 21.752], [1.959, 0.488, 21.874], [4.632, 7.478, 22.114], [5.833, 2.22, 23.674], [-0.423, 2.211, 20.147], [0.91, 5.749, 21.595], [0.58, 5.708, 23.676], [1.83, 2.208, 25.262], [5.784, 7.465, 25.629], [5.836, 9.16, 21.553], [7.593, 5.296, 20.903], [7.08, 9.21, 25.254], [3.3, 9.206, 23.868], [9.666, 0.462, 24.154], [7.081, 2.21, 25.258], [4.294, 9.147, 20.165], [7.081, 5.71, 25.261], [1.829, 5.705, 25.263], [9.666, 7.46, 24.155], [2.974, 7.458, 25.686], [3.283, 0.479, 20.254], [2.978, 3.956, 25.688], [7.524, 2.536, 20.593], [4.414, 7.458, 24.158], [-0.502, 7.456, 22.055], [3.303, 5.708, 23.875], [8.548, 0.745, 20.542], [0.532, 7.457, 25.631], [9.669, 3.961, 24.158], [7.475, 6.853, 18.659], [0.737, 9.129, 21.494], [8.225, 0.458, 25.679], [8.552, 9.212, 23.862], [2.277, 4.838, 19.14], [2.973, 0.452, 25.681], [0.583, 2.218, 23.674], [1.995, 4.093, 21.697], [7.103, 7.62, 21.57], [-0.673, 0.178, 21.93], [8.593, 7.205, 20.201], [4.42, 3.96, 24.162], [1.498, 9.971, 19.719], [1.075, 2.363, 21.56], [2.061, 7.425, 21.207], [3.305, 2.21, 23.874], [0.579, 9.209, 23.672], [8.228, 3.959, 25.682], [4.414, 0.458, 24.156], [7.501, 9.38, 19.786], [8.935, 4.003, 20.258], [0.536, 3.96, 25.636], [2.409, 7.639, 18.528], [8.553, 5.711, 23.872], [3.44, 7.555, 19.909], [6.039, 4.284, 18.538], [1.872, 5.418, 16.566], [3.739, 3.36, 17.149], [0.958, 2.959, 17.435], [6.948, 1.045, 17.982], [6.931, 3.099, 16.263], [4.808, 7.195, 15.332], [5.921, 6.064, 18.292], [2.456, 0.782, 15.416], [-0.399, 5.671, 20.035], [5.069, 1.055, 16.084], [5.194, 6.497, 16.83], [8.37, 9.277, 16.78], [-0.305, 8.382, 19.68], [2.223, 4.172, 17.598], [1.063, 8.681, 18.5], [9.456, 1.8, 16.374], [3.679, 0.048, 16.277], [3.353, 0.263, 17.981], [4.881, 1.831, 19.7], [8.645, 3.29, 16.522], [3.912, 8.918, 15.709], [5.851, 9.165, 17.596], [7.35, 9.816, 17.972], [9.236, 0.341, 18.723], [3.776, 6.272, 14.324], [9.231, 4.442, 15.48]]}, "run_times": ["melt and quench of 2 cells with the learned potential PET-MAD, 64 runs (172 atoms): 3,551 to 6,414 s each on 4 vCPUs (AMD EPYC, Intel Xeon).", "r²SCAN relaxation, 128 runs (172 atoms): 168 to 1,793 s each on 16 vCPUs (AMD EPYC, Intel Xeon).", "HSE06 single point, 2 runs (172 atoms): 1,101 to 1,253 s each on 16 vCPUs (AMD EPYC, Intel Xeon)."]}